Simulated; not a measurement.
{"formula": "Rb2LaNpO6", "space_group": "Fm-3m", "property": "Bader charges", "method": {"name": "r²SCAN, with Bader's analysis of the density", "program": "our DFT code", "known_error": "In our tests on over 100 crystals, our DFT code's and VASP's mean charges of an element differed by 0.01 e in the median, and by about 0.3 e at most, in perchlorates, where our DFT code's match a calculation with all the electrons."}, "notes": ["A Bader charge is not an oxidation state: in a salt it's usually smaller, and in an alloy it also counts how the atoms share the space.", "Our own script averages the atoms' charges, and gives any maximum of the density on a bond between two like atoms of a non-metal or metalloid to those atoms.", "The values leave out spin–orbit coupling.", "The remaining notes are on the crystal's structure and ground state.", "Where empty 5f levels set the gap, that in r²SCAN can be far narrower than a hybrid functional's, and we haven't tested it against measurement.", "With spin–orbit coupling a gap in r²SCAN is usually too narrow, so it needn't be nearer the real one than the gap without."], "structure": {"cell": {"a": 8.846}, "sites": [["Rb", "8c", 0.25, 0.25, 0.25], ["La", "4a", 0, 0, 0], ["Np", "4b", 0.5, 0.5, 0.5], ["O", "24e", 0.2717, 0, 0]], "relaxed_in": "r²SCAN", "starting_structure": "a calculated one from the Alexandria database"}, "values": {"mean_charges_e": {"Rb": 0.85, "La": 2.18, "Np": 2.92, "O": -1.13}, "mean_basin_volumes_Å3": {"Rb": 23.8, "La": 18.7, "Np": 13.1, "O": 15.6}}, "ground_state": {"method": "r²SCAN", "program": "our DFT code", "energy_above_hull_meV_per_atom": 14, "magnetic_order": "none"}, "run_times": {"this_property": ["Our DFT code, r²SCAN single point with Bader charges (10 atoms, 6×6×6 k-mesh): 7 s on 4 vCPUs (Intel Xeon)."]}}